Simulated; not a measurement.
{"formula": "BaIrF6", "space_group": "R-3m", "property": "Mössbauer parameters", "of": {"nucleus": "193Ir"}, "method": {"name": "r²SCAN", "program": "dft", "known_error": "These runs use the DFT code's usual PAW data, as the ground state did."}, "notes": ["The hyperfine field rests on the calculated magnetic order, leaves out its orbital and dipolar parts, which can be as large, and isn't given as a value. It has hardly been tested at this nucleus, and may be several times off.", "Spin–orbit coupling is left out, which can move the gradients at and beside Ir. In our tests it moved some heavy elements' by next to nothing, and Bi's in Bi₂Se₃ by over half.", "The gradients are those of the magnetic state, whose order, uneven filling of the orbitals or slight distortion can give a site a gradient or an asymmetry that the structure's symmetry forbids.", "The gradient at Ir depends on how its open d shell is filled, which spin–orbit coupling, left out here, can change. In our tests on four salts of Fe with nearly degenerate d orbitals, the splittings were mostly 1.6 to 3 times too large.", "The remaining notes are on the crystal's structure and ground state.", "The magnetic orders were compared without spin–orbit coupling, which is strong on Ir, and can change which is lowest.", "r²SCAN can choose the wrong magnetic order, or give one to a crystal that really has none."], "caution": "The crystal's structure or ground state is in some doubt; see the notes after the results.", "values": {"sites": {"Ir": {"isomer_shift_mm_per_s": -1.61, "quadrupole_splitting_mm_per_s": -6.43, "Vzz_1e21_V_per_m2": -41.6, "asymmetry": 0.12, "Vzz_axis": "towards a neighbouring F", "contact_hyperfine_field_T": null}}}, "structure": {"cell": {"a": 7.487, "c": 7.287}, "sites": [["Ba", "3a", 0, 0, 0], ["Ir", "3b", 0, 0, 0.5], ["F", "18h", 0.1174, 0.8826, 0.666]], "relaxed_in": "r²SCAN", "starting_structure": "a calculated one from the Alexandria database"}, "ground_state": {"method": "r²SCAN", "program": "dft", "energy_above_hull_meV_per_atom": 0, "magnetic_order": "ferromagnetic", "kind_of_order_is_decided_in_this_method": false}, "notes_on_the_results": {"notes": ["The parameters are for atoms at rest. Velocities are for the γ ray of 73 keV. The splitting has the sign of eQVzz, for the ground level's tabulated quadrupole moment Q of +751 mb (Stone, IAEA, INDC(NDS)-0833, 2021).", "At Ir the calculation gives a contact hyperfine field of −43.0 T, counted as positive along the crystal's net spin moment.", "By Löwdin's projections in the DFT code, Ir's d orbitals hold 6.72 electrons, and dxy + dx²−y² − (dxz + dyz)/2 − dz² is −0.58, with z along the axis of Vzz. These counts move charge from anions to cations, so they compare only between sites with like neighbours, and to about 0.03 electron. A positive imbalance makes Vzz more positive, but uneven p orbitals, which aren't counted, often outweigh it.", "The isomer shift is against Ir metal, from the density at the nucleus by a straight line that is fitted to the measured shifts of 7 sites. So few sites make the known error itself unsure, and five of them are complex ions, which we calculated in salts of our own choice.", "The remaining notes are on the crystal's structure and ground state.", "The magnetic order is undecided, since the lowest states are too close to rank with confidence.", "A distortion to a lower symmetry strains the crystal by up to 2.7% and shifts atoms by up to 0.01 Å, which is averaged out in the structure that is given.", "Without a U, the gap in r²SCAN of a compound with moments on an open d shell can be several times too narrow.", "We don't give the band gap with spin–orbit coupling, which is in doubt."]}, "run_times": {"this_property": ["r²SCAN single point with electric field gradients (8 atoms, 360 k-points, spin-polarised): 97 s on 4 vCPUs (Intel Xeon).", "r²SCAN single point (8 atoms, 360 k-points, spin-polarised): 28 s on 16 vCPUs (AMD EPYC).", "Together these used 14 vCPU-minutes."]}}